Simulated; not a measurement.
{"formula": "Sr4CaMn2O6S2", "space_group": "P-4m2", "property": "electric field gradients and quadrupole couplings", "method": {"name": "r²SCAN", "program": "dft", "known_error": "In our tests on 74 crystals, none a known magnet or with a U, 83 quadrupole couplings lay typically 10% from the measured ones, but small ones can be far off, and in four salts with nearly degenerate d orbitals Fe's Mössbauer splittings were mostly 1.6 to 3 times too large."}, "notes": ["The gradients are for atoms at rest. Vzz is the tensor's principal value of largest size. A coupling is the size of eQVzz/h, for the isotope's tabulated quadrupole moment Q (Stone, IAEA, INDC(NDS)-0833, 2021). A site's number counts its element's sites in the structure's order.", "The gradients are those of the magnetic state, whose order, uneven filling of the orbitals or slight distortion can give a site a gradient or an asymmetry that the structure's symmetry forbids. Where it makes a site's atoms differ, the largest is given. An NQR line leaves out the hyperfine field of that order, which would split it.", "The remaining notes are on the crystal's structure and ground state.", "Without a U, r²SCAN can turn an insulating oxide or halide with moments into a metal.", "r²SCAN can give a metal moments that are too large, or that the real one lacks, and can choose the wrong order."], "caution": "The crystal's structure or ground state is in some doubt; see the notes after the results.", "structure": {"cell": {"a": 3.86, "c": 16.893}, "sites": [["Sr", "2g", 0, 0.5, 0.2041], ["Sr", "2g", 0, 0.5, 0.4199], ["Ca", "1a", 0, 0, 0], ["Mn", "2g", 0, 0.5, 0.6821], ["O", "2e", 0, 0, 0.3015], ["O", "2f", 0.5, 0.5, 0.3017], ["O", "2g", 0, 0.5, 0.5652], ["S", "2g", 0, 0.5, 0.8882]], "relaxed_in": "r²SCAN", "starting_structure": "a calculated one from the Materials Project"}, "values": {"sites": {"Sr1": {"Vzz_1e21_V_per_m2": -0.82, "asymmetry": 0.45, "isotope": "87Sr", "quadrupole_coupling_size_MHz": 6.07, "highest_NQR_line_MHz": 0.994}, "Sr2": {"Vzz_1e21_V_per_m2": -3.58, "asymmetry": 0.02, "isotope": "87Sr", "quadrupole_coupling_size_MHz": 26.4, "highest_NQR_line_MHz": 4.4}, "Ca": {"Vzz_1e21_V_per_m2": -3.36, "asymmetry": 0.0, "isotope": "43Ca", "quadrupole_coupling_size_MHz": 3.31, "highest_NQR_line_MHz": 0.71}, "Mn": {"Vzz_1e21_V_per_m2": -3.28, "asymmetry": 0.02, "Vzz_axis": "along c (towards a neighbouring O)", "isotope": "55Mn", "quadrupole_coupling_size_MHz": 26.2, "highest_NQR_line_MHz": 7.85}, "O1": {"Vzz_1e21_V_per_m2": 8.28, "asymmetry": 0.51, "isotope": "17O", "quadrupole_coupling_size_MHz": 5.12, "highest_NQR_line_MHz": 1.47}, "O2": {"Vzz_1e21_V_per_m2": 8.29, "asymmetry": 0.51, "isotope": "17O", "quadrupole_coupling_size_MHz": 5.13, "highest_NQR_line_MHz": 1.47}, "O3": {"Vzz_1e21_V_per_m2": 1.8, "asymmetry": 0.01, "isotope": "17O", "quadrupole_coupling_size_MHz": 1.12, "highest_NQR_line_MHz": 0.335}, "S": {"Vzz_1e21_V_per_m2": 1.92, "asymmetry": 0.15, "isotope": "33S", "quadrupole_coupling_size_MHz": 3.22, "highest_NQR_line_MHz": 1.62}}}, "ground_state": {"method": "r²SCAN", "program": "dft", "energy_above_hull_meV_per_atom": 93, "magnetic_order": "ferromagnetic", "kind_of_order_is_decided_in_this_method": false}, "notes_on_the_results": {"notes": ["By Löwdin's projections, Mn's d orbitals hold 5.14 electrons, and dxy + dx²−y² − (dxz + dyz)/2 − dz² is −0.33, with z along the axis of Vzz. These counts move charge from anions to cations, so they compare only between sites with like neighbours, and to about 0.03 electron. A positive imbalance makes Vzz more positive, but uneven p orbitals, which aren't counted, often outweigh it.", "At Sr1, Sr2, Ca, O1, O2, O3 and S, a coarser mesh of k-points may change the gradient by up to a quarter, or by 0.04 × 10²¹ V/m² where it is small.", "The remaining notes are on the crystal's structure and ground state.", "The magnetic order is undecided, since the lowest states are too close to rank with confidence.", "The ground state's Fermi level lies about 0.8 eV above a gap of about 0.4 eV, with 2 electrons between them for every 15 atoms."]}, "run_times": {"this_property": ["r²SCAN single point with electric field gradients, 2 runs (15 atoms, spin-polarised): 34 s (324 k-points) and 61 s (864 k-points) on 16 vCPUs (AMD EPYC).", "r²SCAN single point (15 atoms, 392 k-points, spin-polarised): 56 s on 16 vCPUs (AMD EPYC).", "Together these used 40 vCPU-minutes."]}}